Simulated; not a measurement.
{"formula": "SrNiSn3", "space_group": "Pmn2_1", "property": "Mössbauer parameters", "of": {"nucleus": "119Sn"}, "method": {"name": "r²SCAN", "program": "dft", "known_error": "In our tests its isomer shifts missed 27 measured ones by 0.12 mm/s on average, and its splittings were typically a quarter off, and too large for tin(II)."}, "notes": ["The parameters are for atoms at rest. Velocities are for the γ ray of 23.87 keV. The splitting has the sign of eQVzz, for the excited level's tabulated quadrupole moment Q of −132 mb (Stone, IAEA, INDC(NDS)-0833, 2021). A site's number counts its element's sites in the structure's order.", "The isomer shift is against CaSnO₃ or SnO₂, from the density at the nucleus by a straight line that is fitted to the measured shifts of 27 sites. How well it ranks similar crystals hasn't been tested.", "Spin–orbit coupling is left out, which can move the gradients at and beside Sn. In our tests it moved some heavy elements' by next to nothing, and Bi's in Bi₂Se₃ by over half.", "Where the asymmetry is near 1, the signs and Vzz's axis say little."], "caution": "The crystal's structure or ground state is in some doubt; see the notes after the results.", "values": {"sites": {"Sn1": {"isomer_shift_mm_per_s": 2.32, "quadrupole_splitting_mm_per_s": 1.8, "Vzz_1e21_V_per_m2": -20.9, "asymmetry": 0.47, "Vzz_axis": "at 16° to its shortest bond (to Ni)"}, "Sn2": {"isomer_shift_mm_per_s": 2.19, "quadrupole_splitting_mm_per_s": 2.03, "Vzz_1e21_V_per_m2": 21.2, "asymmetry": 0.99}}, "mean_isomer_shift_mm_per_s": 2.24}, "structure": {"cell": {"a": 6.66, "b": 6.068, "c": 6.129}, "sites": [["Sr", "2a", 0, 0.145, 0], ["Ni", "2a", 0, 0.5974, 0.2504], ["Sn", "2a", 0, 0.8853, 0.538], ["Sn", "4b", 0.243, 0.3403, 0.4523]], "relaxed_in": "r²SCAN", "starting_structure": "a calculated one from the Alexandria database"}, "ground_state": {"method": "r²SCAN", "program": "dft", "energy_above_hull_meV_per_atom": 46, "magnetic_order": "none"}, "notes_on_the_results": {"notes": ["At Sn2 the asymmetry is so near 1 that the quadrupole splitting and Vzz have no sign.", "By Löwdin's projections, Sn1's valence shell holds 1.47 s and 2.67 p electrons, of which the p orbital along the axis of Vzz holds 1.04 electrons, and the two across it 0.82 each on average; Sn2's valence shell holds 1.47 s and 2.64 p electrons, of which the p orbital along the axis of Vzz holds 1.01 electrons, and the two across it 0.81 each on average. These counts move charge from anions to cations, so they compare only between sites with like neighbours, and to about 0.03 electron. In our tests such counts followed large changes of a gradient, but not always those of about 10%. In a few test crystals an s electron was worth about +3.6 mm/s of shift, and a p electron −0.4.", "The remaining notes are on the crystal's structure and ground state.", "Another structure of this formula, a measured one (COD 1523462) in space group I4mm, lies 39 meV per atom below the crystal."]}, "run_times": {"this_property": ["r²SCAN single point with electric field gradients, 2 runs (10 atoms): 39 s (784 k-points) and 51 s (1,620 k-points) on 16 vCPUs (Intel Xeon).", "r²SCAN single point (10 atoms, 360 k-points): 1.9 min on 4 vCPUs (Intel Xeon).", "Together these used 31 vCPU-minutes."]}}